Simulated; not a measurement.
{"formula": "YInO3", "space_group": "R-3c", "property": "band gap", "method": {"name": "HSE06, without phonons or spin–orbit coupling, but for the values that name the coupling", "program": "dft"}, "notes": ["Coordinates of k are in the reciprocal axes of the conventional cell."], "caution": "The crystal's structure or ground state is in some doubt; see the notes after the results.", "values": {"band_gap_eV": 4.3, "gap_type": "indirect", "valence_top_at": "zone-boundary point k = (0, 0.5, 1)", "conduction_bottom_at": "Γ", "least_direct_gap_eV": 4.37, "least_direct_gap_at": "Γ", "band_gap_with_spin_orbit_eV": 4.3}, "measured": ["Measured on YInO3 (P63cm): band gap 3.8 eV (powder, diffuse reflectance edge)."], "structure": {"cell": {"a": 5.765, "c": 13.781}, "sites": [["Y", "6a", 0, 0, 0.25], ["In", "6b", 0, 0, 0], ["O", "18e", 0.3769, 0, 0.25]], "relaxed_in": "r²SCAN", "starting_structure": "a guess, made by putting other elements into a known structure and scaling its cell"}, "ground_state": {"method": "r²SCAN", "program": "dft", "energy_above_hull_meV_per_atom": 161, "band_gap_eV": 3.46, "magnetic_order": "none"}, "notes_on_the_results": {"notes": ["Spin–orbit coupling doesn't change the gap in r²SCAN on this structure, and so is taken not to change HSE06's.", "The remaining notes are on the crystal's structure and ground state.", "Another structure of this formula, a measured one (COD 4031663) in space group P6_3cm, lies 157 meV per atom below the crystal."], "on_the_method": {"known_error": "In our tests on crystals other than halides to which it gave 4 to 6 eV, HSE06 missed 14 measured band gaps by 0.4 eV on average, nearly always too narrow, and 28 edges of absorption by as much, either way."}}, "run_times": {"this_property": ["HSE06 single point with band energies (10 atoms, 50 k-points, bands at 2 k-points): 13 s on 16 vCPUs (AMD EPYC).", "r²SCAN+SOC single point with band energies (10 atoms, 4×4×4 k-mesh, with a search for the band edges over many further k-points): 6 s on 16 vCPUs (AMD EPYC).", "Together these used 5.1 vCPU-minutes.", "Of these, the runs added for a study of the band edges with spin–orbit coupling (methods run: r²SCAN+SOC) used 96 vCPU-seconds.", "A calculation may also rest on runs that weren't added for it."]}}